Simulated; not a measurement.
{"formula": "SrPt5Si3", "space_group": "Cmcm", "property": "relaxed structure and formation energy", "method": {"name": "r²SCAN", "program": "our DFT code", "known_error": "On alloys and other crystals with few anions or none in our tests, it missed measured formation enthalpies by 0.05 eV per atom and volumes by 1.5% on average. Its competing phases and elements may have used any of our builds. Put on one zero, their energies agreed within 0.13 meV per atom in nine of ten, but about one magnetic run in fifty ended in another state."}, "notes": ["A learned potential took the relaxation's first steps, and DFT finished it. No distortion of lower symmetry was looked for, except any that an order of spins or orbitals brings, so the crystal may be unstable against one.", "The values with spin–orbit coupling rest on a further run, with no atom moved. All the others leave it out. In our tests on six compounds, our DFT code and VASP differed by 0.01 eV per atom on average in the coupling's effect on the formation energy.", "The hull is built from a list of measured and predicted phases of these elements, in the same method. Most of those were relaxed by a learned potential and then loosely by DFT, which in a few left the potential's cell as it was.", "In our tests the cohesive energies of 22 transition metals missed by 0.4 eV per atom on average, and a compound carries its elements' errors in proportion.", "The states at the Fermi level are averaged over about 0.1 eV.", "A label such as Pt1 counts that element's sites, in the structure's order.", "The formation energy is relative to fcc Sr (ferromagnetic in r²SCAN, unlike the real metal; the moments lower that metal by about 8 meV per Sr atom), fcc Pt and diamond Si.", "Our list of phases has no other structure of this formula, so none was compared."], "structure": {"cell": {"a": 3.958, "b": 12.5, "c": 12.677}, "sites": [["Sr", "4c", 0, 0.1553, 0.25], ["Pt", "4a", 0, 0, 0], ["Pt", "8f", 0, 0.2076, 0.5764], ["Pt", "8f", 0, 0.4473, 0.1441], ["Si", "4c", 0, 0.8843, 0.25], ["Si", "8f", 0, 0.3863, 0.539]], "relaxed_in": "r²SCAN", "before_relaxation": {"source": "a calculated one from the Alexandria database", "space_group": "Cmcm", "cell": {"a": 3.98, "b": 12.599, "c": 12.77}, "sites": [["Sr", "4c", 0, 0.1556, 0.25], ["Pt", "4a", 0, 0, 0], ["Pt", "8f", 0, 0.2075, 0.5766], ["Pt", "8f", 0, 0.4477, 0.1443], ["Si", "4c", 0, 0.8852, 0.25], ["Si", "8f", 0, 0.3861, 0.5391]]}}, "values": {"formation_energy_eV_per_atom": -0.886, "energy_above_hull_meV_per_atom": 10, "cohesive_energy_eV_per_atom": 5.8, "band_gap_eV": 0.0, "states_at_fermi_level_per_eV_per_atom": 0.33, "unenhanced_sommerfeld_coefficient_mJ_per_K2_per_mol_of_atoms": 0.78, "density_g_per_cm3": 12.15, "volume_Å3_per_atom": 17.42, "magnetic_order": "none", "formation_energy_with_spin_orbit_eV_per_atom": -0.858, "band_gap_with_spin_orbit_eV": 0.0, "states_at_fermi_level_with_spin_orbit_per_eV_per_atom": 0.34, "dimensions_of_bonding": 3, "is_polar": false, "nearest_neighbours_Å": {"Pt–Si": 2.28, "Sr–Si": 3.37}, "neighbours": {"Sr": "7 Si (4 at 3.37, 1 at 3.39 and 2 at 3.48 Å), 12 Pt at 3.42 to 3.89 Å and 2 Sr at 3.96 Å", "Pt1": "4 Si at 2.49 Å, 6 Pt at 2.77 Å and 2 Sr at 3.72 Å [2 more Si at 3.48 Å]", "Pt2": "4 Si (1 at 2.28, 1 at 2.48 and 2 at 2.73 Å), 5 Pt (1 at 2.77, 2 at 2.90 and 2 at 2.96 Å) and 2 Sr at 3.42 Å", "Pt3": "4 Si (1 at 2.44, 1 at 2.47 and 2 at 2.52 Å), 5 Pt (1 at 2.69, 2 at 2.77 and 2 at 2.90 Å) and 2 Sr at 3.53 Å", "Si1": "6 Pt (2 at 2.48 and 4 at 2.52 Å) and 3 Sr (1 at 3.39 and 2 at 3.48 Å)", "Si2": "7 Pt at 2.28 to 2.73 Å, 1 Si at 3.01 Å and 2 Sr at 3.37 Å"}, "lowest_mixture_of_other_formulas": [{"formula": "Sr2Pt7Si4", "space_group": "Pnma", "share_of_atoms": 0.481, "formation_energy_eV_per_atom": -0.942, "structure_is_by_analogy": true}, {"formula": "Pt2Si", "space_group": "I4/mmm", "share_of_atoms": 0.333, "formation_energy_eV_per_atom": -0.769, "structure_is_from": "the Materials Project"}, {"formula": "SrPt2Si2", "space_group": "C2/c", "share_of_atoms": 0.185, "formation_energy_eV_per_atom": -1.004, "structure_is_from": "our own calculations"}], "energy_above_that_mixture_meV_per_atom": 10}, "notes_on_the_results": {"notes": ["The relaxed crystal is itself among the listed phases, one from Alexandria.", "No lower state came from starting with parallel spins."]}, "run_times": {"relaxation_and_ground_state": ["The learned potential PET-MAD, first guess at the structure, which DFT may not use (18 atoms): 14 s on 4 vCPUs (AMD EPYC).", "Our DFT code, r²SCAN single point, 2 runs (18 atoms): 24 s (96 k-points, light settings) and 39 s (40 k-points, spin-polarised) on 4 vCPUs (Intel Xeon).", "Our DFT code, r²SCAN single point, 3 runs (18 atoms): from 19 s (96 k-points, spin-polarised, light settings) to 23 s (324 k-points) on 16 vCPUs (Intel Xeon), summing to 63 s.", "Our DFT code, r²SCAN relaxation (18 atoms, 180 k-points, 6 steps): 29 s on 16 vCPUs (Intel Xeon).", "Our DFT code, r²SCAN single point with band energies (18 atoms, 180 k-points, bands at 150 k-points): 42 s on 16 vCPUs (Intel Xeon).", "Our DFT code, r²SCAN single point with density of states (18 atoms, 96 k-points, 768-point k-mesh for the density of states): 24 s on 16 vCPUs (Intel Xeon).", "Our DFT code, r²SCAN+SOC single point with density of states (18 atoms, 96 k-points, 768-point k-mesh for the density of states): 90 s on 16 vCPUs (Intel Xeon).", "Together these used 71 vCPU-minutes."]}}